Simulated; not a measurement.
{"formula": "HgI2", "space_group": "P4_2/nmc", "property": "infrared spectrum", "method": {"name": "r²SCAN+rVV10, from the harmonic vibrations at Γ and the Born charges, with the response to a field in r²SCAN", "program": "dft", "known_error": "In our tests of r²SCAN on 200 measured infrared and Raman lines of 41 crystals, half of the frequencies were within 1.6% and nine in ten within 7%, soft ones worst, but no intensity was compared with a measurement."}, "notes": ["Only a few kinds of bond are examined in naming a mode's motion, so it may also stretch others.", "The lines are at their harmonic, transverse frequencies. Stability away from Γ wasn't calculated. Intensities are areas, averaged over directions and for a mole of the formula as it's written. A relative one has the largest as 100, and is null where symmetry forbids the line. Brackets give the direction of the field that is absorbed. Only the main shares of the kinetic energy are given.", "The values leave out spin–orbit coupling.", "The remaining notes are on the crystal's structure and ground state.", "The gap of a halide in r²SCAN+rVV10 is typically 25 to 35% too narrow, by our tests.", "With spin–orbit coupling a gap in r²SCAN+rVV10 is usually too narrow, so it needn't be nearer the real one than the gap without."], "caution": "Some of these results are doubtful; see the notes after them.", "values": {"infrared_active_lines": 3, "strongest_line_cm-1": 101, "its_intensity_km_per_mol": 148, "total_intensity_km_per_mol": 213, "highest_polar_longitudinal_frequency_cm-1": 133, "lines": [{"frequency_cm-1": 12, "symmetry": "Eu (⊥ c)", "relative_intensity": 17, "raman_active": false, "kinetic_energy": "I 71%, Hg 29%"}, {"frequency_cm-1": 17, "symmetry": "Eg", "relative_intensity": null, "raman_active": true, "kinetic_energy": "Hg 77%, I 23%"}, {"frequency_cm-1": 29, "symmetry": "Eg", "relative_intensity": null, "raman_active": true, "kinetic_energy": "I 98%"}, {"frequency_cm-1": 29, "symmetry": "B1g", "relative_intensity": null, "raman_active": true, "kinetic_energy": "I 51%, Hg 49%"}, {"frequency_cm-1": 101, "symmetry": "Eu (⊥ c)", "relative_intensity": 100, "raman_active": false, "kinetic_energy": "I 73%, Hg 27%", "motion": "stretches Hg–I"}, {"frequency_cm-1": 102, "symmetry": "B2u", "relative_intensity": null, "raman_active": false, "kinetic_energy": "I 100%"}, {"frequency_cm-1": 110, "symmetry": "A1g", "relative_intensity": null, "raman_active": true, "kinetic_energy": "I 100%"}, {"frequency_cm-1": 110, "symmetry": "Eg", "relative_intensity": null, "raman_active": true, "kinetic_energy": "I 78%, Hg 22%", "motion": "stretches Hg–I"}, {"frequency_cm-1": 120, "symmetry": "A2u (∥ c)", "relative_intensity": 28, "raman_active": false, "kinetic_energy": "Hg 56%, I 44%", "motion": "stretches Hg–I"}, {"frequency_cm-1": 136, "symmetry": "B1g", "relative_intensity": null, "raman_active": true, "kinetic_energy": "Hg 51%, I 49%", "motion": "stretches Hg–I"}]}, "structure": {"origin_choice": 2, "cell": {"a": 4.4, "c": 12.466}, "sites": [["Hg", "2a", 0.75, 0.25, 0.75], ["I", "4d", 0.25, 0.25, 0.1085]], "relaxed_in": "r²SCAN+rVV10", "starting_structure": "a measured one from the Crystallography Open Database"}, "ground_state": {"method": "r²SCAN+rVV10", "program": "dft", "energy_above_hull_meV_per_atom": 0, "magnetic_order": "none"}, "notes_on_the_results": {"notes": ["By symmetry, the optical modes are A1g + 2B1g + 3Eg, seen in Raman spectra alone; A2u + 2Eu, seen in infrared spectra alone; and B2u, seen in neither.", "The Born charges, as means over directions and each element's atoms, are 2.64 for Hg and −1.32 for I. A line's dipole needn't follow from the mean Born charges, since their principal values run from −2.40 to −0.48 for I.", "The polar mode at 12 cm⁻¹ is so soft that a small error in the forces would move it far.", "The lowest vibration at Γ, at 12 cm⁻¹, is too near zero to tell whether the crystal would distort."]}, "run_times": {"this_property": ["r²SCAN+rVV10 finite-difference Γ-point phonons with their ground state, 2 runs (6 atoms): 20 s (100 k-points) and 51 s (384 k-points) on 16 vCPUs (AMD EPYC).", "r²SCAN DFPT permittivity and Born charges with their ground state (6 atoms, 100 k-points, further k-points of its own for the field's response): 26 s on 16 vCPUs (AMD EPYC).", "Together these used 26 vCPU-minutes."]}}